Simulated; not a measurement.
{"formula": "BaCoP", "space_group": "Cmce", "property": "Bader charges", "method": {"name": "r²SCAN, with Bader's analysis of the density", "program": "our DFT code", "known_error": "In our tests on over 100 crystals, our DFT code's and VASP's mean charges of an element differed by 0.01 e in the median, and by about 0.3 e at most, in perchlorates, where our DFT code's match a calculation with all the electrons."}, "notes": ["A Bader charge is not an oxidation state: in a salt it's usually smaller, and in an alloy it also counts how the atoms share the space.", "Our own script averages the atoms' charges, and gives any maximum of the density on a bond between two like atoms of a non-metal or metalloid to those atoms.", "Electrons between the atoms, as in an electride, count as an atom's unless the density has a maximum there.", "The remaining notes are on the crystal's structure and ground state.", "r²SCAN puts the magnetic metals Cr, Fe and Co too low in energy beside many of their compounds, so one that has been made can seem unstable, most of all where that element is among its competing phases.", "r²SCAN can give a metal moments that are too large, or that the real one lacks, and can choose the wrong order."], "caution": "The crystal's structure or ground state is in some doubt; see the notes after the results.", "structure": {"cell": {"a": 9.925, "b": 7.383, "c": 7.366}, "sites": [["Ba", "8d", 0.1852, 0, 0], ["Co", "8f", 0, 0.1184, 0.3806], ["P", "8f", 0, 0.1733, 0.6727]], "relaxed_in": "r²SCAN", "starting_structure": "a calculated one from the Open Quantum Materials Database"}, "values": {"mean_charges_e": {"Ba": 1.23, "Co": -0.13, "P": -1.1}, "mean_basin_volumes_Å3": {"Ba": 26.9, "Co": 16.2, "P": 24.4}}, "ground_state": {"method": "r²SCAN", "program": "our DFT code", "energy_above_hull_meV_per_atom": 34, "magnetic_order": "antiferromagnetic"}, "repeats": [{"of": "Bader's analysis", "report": ["The program critic2 divided VASP's r²SCAN density of our DFT code's structure among the atoms by Bader's method.", "Bader charges, in e, as each element's mean: Ba +1.22, Co −0.13 and P −1.09."]}], "notes_on_the_results": {"notes": ["The remaining notes are on the crystal's structure and ground state.", "In its magnetic order, a distortion strains the crystal by up to 0.3% and shifts atoms by up to 0.01 Å, which is averaged out in the structure that is given."]}, "run_times": {"this_property": ["Our DFT code, r²SCAN single point with Bader charges (24 atoms, 192 k-points, spin-polarised): 4.5 min on 16 vCPUs (AMD EPYC)."]}}